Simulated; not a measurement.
{"formula": "Sc5Mg2Pd2Au", "space_group": "P4/mbm", "property": "relaxed structure and formation energy", "method": {"name": "r²SCAN", "program": "dft", "known_error": "On alloys and other crystals with few anions or none in our tests, it missed measured formation enthalpies by 0.05 eV per atom and volumes by 1.5% on average. Its competing phases and elements may have used any of our builds. Put on one zero, their energies agreed within 0.13 meV per atom in nine of ten, but about one magnetic run in fifty ended in another state."}, "notes": ["A learned potential took the relaxation's first steps, and DFT finished it. No distortion of lower symmetry was looked for, except any that an order of spins or orbitals brings, so the crystal may be unstable against one.", "The values with spin–orbit coupling rest on a further run, with no atom moved. All the others leave it out.", "The hull is built from a list of measured and predicted phases of these elements, in the same method. Most of those were relaxed by a learned potential and then loosely by DFT, which in a few left the potential's cell as it was.", "In our tests the cohesive energies of 22 transition metals missed by 0.4 eV per atom on average, and a compound carries its elements' errors in proportion.", "The states at the Fermi level are averaged over about 0.1 eV.", "A label such as Sc1 counts that element's sites, in the structure's order.", "The formation energy is relative to hcp Sc (ferromagnetic in r²SCAN, unlike the real metal; the moments lower that metal by about 40 meV per Sc atom), hcp Mg, fcc Pd (ferromagnetic in r²SCAN, unlike the real metal; the moments lower that metal by about 10 meV per Pd atom) and fcc Au.", "Our list of phases has no other structure of this formula, so none was compared."], "values": {"formation_energy_eV_per_atom": -0.559, "energy_above_hull_meV_per_atom": 43, "cohesive_energy_eV_per_atom": 4.08, "band_gap_eV": 0.0, "states_at_fermi_level_per_eV_per_atom": 0.57, "unenhanced_sommerfeld_coefficient_mJ_per_K2_per_mol_of_atoms": 1.33, "density_g_per_cm3": 5.3, "volume_Å3_per_atom": 21.41, "magnetic_order": "none", "formation_energy_with_spin_orbit_eV_per_atom": -0.569, "band_gap_with_spin_orbit_eV": 0.0, "states_at_fermi_level_with_spin_orbit_per_eV_per_atom": 0.58, "dimensions_of_bonding": 3, "is_polar": false, "nearest_neighbours_Å": {"Sc–Pd": 2.67, "Sc–Au": 2.89, "Mg–Pd": 3.09}, "neighbours": {"Sc1": "4 Pd at 2.70 Å, 4 Mg at 3.24 Å and 6 Sc (2 at 3.38 and 4 at 3.51 Å)", "Sc2": "2 Pd at 2.67 Å, 2 Au at 2.89 Å, 5 Sc (2 at 3.31, 2 at 3.38 and 1 at 3.51 Å) and 4 Mg (2 at 3.36 and 2 at 3.53 Å)", "Mg": "3 Pd (1 at 3.09 and 2 at 3.48 Å), 10 Sc (2 at 3.24, 4 at 3.36 and 4 at 3.53 Å) and 2 Mg at 3.38 Å", "Pd": "6 Sc (4 at 2.67 and 2 at 2.70 Å), 3 Mg (1 at 3.09 and 2 at 3.48 Å) and 2 Pd at 3.38 Å", "Au": "8 Sc at 2.89 Å [cube]"}, "shortest_distances_of_other_pairs_Å": {"Au–Au": 3.38}, "lowest_mixture_of_other_formulas": [{"formula": "Sc5Mg4Pd2", "space_group": "Pbam", "share_of_atoms": 0.367, "formation_energy_eV_per_atom": -0.387, "structure_is_by_analogy": true}, {"formula": "Sc2MgPd2", "space_group": "P4/mbm", "share_of_atoms": 0.333, "formation_energy_eV_per_atom": -0.738, "structure_is_from": "OQMD"}, {"formula": "Sc2Au", "space_group": "Pnma", "share_of_atoms": 0.3, "formation_energy_eV_per_atom": -0.715, "structure_is_from": "the Materials Project"}], "energy_above_that_mixture_meV_per_atom": 43}, "structure": {"cell": {"a": 11.257, "c": 3.379}, "sites": [["Sc", "2c", 0, 0.5, 0.5], ["Sc", "8j", 0.069, 0.1959, 0.5], ["Mg", "4g", 0.174, 0.674, 0], ["Pd", "4g", 0.3679, 0.8679, 0], ["Au", "2a", 0, 0, 0]], "relaxed_in": "r²SCAN", "before_relaxation": {"source": "a calculated one from the Alexandria database", "space_group": "P4/mbm", "cell": {"a": 11.196, "c": 3.454}, "sites": [["Sc", "2c", 0, 0.5, 0.5], ["Sc", "8j", 0.071, 0.1956, 0.5], ["Mg", "4g", 0.1727, 0.6727, 0], ["Pd", "4g", 0.3673, 0.8673, 0], ["Au", "2a", 0, 0, 0]]}}, "notes_on_the_results": {"notes": ["No lower state came from starting with parallel or opposed spins."]}, "run_times": {"relaxation_and_ground_state": ["The learned potential PET-MAD, first guess at the structure, which DFT may not use (20 atoms): 13 s on 4 vCPUs (AMD EPYC).", "r²SCAN single point, 3 runs (20 atoms): from 23 s (108 k-points, light settings) to 36 s (20 k-points, spin-polarised) on 4 vCPUs (Intel Xeon), summing to 84 s.", "r²SCAN single point, 9 runs: from 8 s (20 atoms, 80 k-points, spin-polarised, light settings) to 90 s (40 atoms, 54 k-points, spin-polarised, light settings) on 16 vCPUs, summing to 3.7 min.", "r²SCAN relaxation, 2 runs (20 atoms, 5 steps): 10 s (108 k-points) and 40 s (256 k-points) on 16 vCPUs.", "r²SCAN single point with band energies (20 atoms, 108 k-points, bands at 84 k-points): 25 s on 16 vCPUs (Intel Xeon).", "r²SCAN single point with density of states (20 atoms, 81 k-points, 648-point k-mesh for the density of states): 26 s on 16 vCPUs (Intel Xeon).", "r²SCAN+SOC single point with density of states (20 atoms, 81 k-points, 648-point k-mesh for the density of states): 76 s on 16 vCPUs (Intel Xeon).", "Together these used 1.9 vCPU-hours."]}}